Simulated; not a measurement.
{"formula": "SrCuScSe2S", "space_group": "Cmcm", "property": "point defect", "of": {"defect": "Zr on Sc's site"}, "method": {"name": "HSE06 supercell at one k-point, with the atoms held where r²SCAN left them after a search in PBEsol, and corrected for its size", "program": "VASP 6.6.1, with our DFT code for the band gap and the permittivities, and pydefect 0.10.1 for the correction"}, "notes": ["Charges from +1 to −1 were calculated, in a supercell of 60 atoms whose images lie 9.9 Å apart. There, at one mean-value k-point, away from Γ, VASP relaxed ten defect structures with PBEsol, and then, with r²SCAN, the best at each charge that the defect held. A relaxation stops, often at its first step in the second functional, once it is predicted to gain under 4 meV more in the first or 8 meV in the second, and that gain is counted. One that runs out of steps may have up to 50 meV left. The size correction (after Kumagai and Oba) uses a static permittivity of 14 to 21 by axis.", "Only the nearest neighbours are listed, so longer bonds may be left out.", "The remaining notes are on the crystal's structure and ground state.", "r²SCAN puts Cu's and Ag's filled d levels too high, so such a compound's gap is typically 0.6 to 1.1 eV too narrow, and can close."], "caution": "Some of these results are doubtful; see the notes after them.", "values": {"host_band_gap_eV": 1.62, "stable_charges": [1, 0], "further_charges_may_be_stable": true, "transition_levels": [{"charges": "+1/0", "above_valence_band_eV": 1.35, "below_conduction_band_eV": 0.27}]}, "structure": {"cell": {"a": 3.935, "b": 13.292, "c": 9.914}, "sites": [["Sr", "4c", 0, 0.2606, 0.25], ["Cu", "4c", 0, 0.5253, 0.25], ["Sc", "4a", 0, 0, 0], ["Se", "8f", 0, 0.3635, 0.5564], ["S", "4c", 0, 0.9319, 0.25]], "relaxed_in": "r²SCAN", "starting_structure": "a calculated one from the Open Quantum Materials Database"}, "ground_state": {"method": "r²SCAN", "program": "our DFT code", "energy_above_hull_meV_per_atom": 0, "magnetic_order": "none"}, "notes_on_the_results": {"notes": ["VASP then ran HSE06 on three of the defect's structures and on the perfect cell, with the atoms held. Those are the states that were stable in r²SCAN or might become so, with any other spin that lay lowest in PBEsol but that neither of the two could hold, and the hybrid hasn't tested any other charge. The valence-band top is the perfect cell's highest level, moved by r²SCAN's step from its k-point to the true top, and the gap of 1.6 eV is HSE06's by our DFT code.", "As the Fermi level rises through the gap, the defect's charge goes from +1 to 0. (+1/0) lies 1.35 eV above the valence-band top and 0.27 eV below the conduction-band bottom. No negative state was found to be stable in the gap (but no starting structure put a second electron into the first one's distortion).", "Counting from the valence-band top, the study from r²SCAN's energies, in the same gap, has (+1/0) at 1.34 eV. That study's energy at a charge of 0 isn't plain r²SCAN's, whose self-interaction tends to spread a carrier. The trapped electron's energy is taken from its orbital, as calculated in the same structure without that carrier. Not all of that study's levels are settled.", "At a charge of +1, it has 2 S at 2.63 Å, 4 Se at 2.72 Å and 4 Cu at 3.17 Å, where Sc had 2 S at 2.64 Å, 4 Se at 2.73 Å and 4 Cu at 3.18 Å. At a charge of 0, with one unpaired electron and 76% of the atoms' spin on one Zr, it has 2 S at 2.63 Å, 4 Se at 2.76 Å and 4 Cu at 3.17 Å, where Sc had 2 S at 2.64 Å, 4 Se at 2.73 Å and 4 Cu at 3.18 Å.", "Where Zr has a partly filled d or f shell, its levels are less sure, since its structures and spins come from semilocal functionals, and a hybrid too can misplace such a shell. At a charge of −1 the extra electrons spread widely from each of the search's usual starting structures that settled in PBEsol, whose conduction band lies too low. So four distorted starting structures were relaxed again at a k-point where that band lies 0.35 eV higher. None gave a settled structure with those electrons localised in the gap. A DX centre isn't ruled out."], "on_the_method": {"known_error": "Twenty donors' levels were 0.13 eV from measured ones on average, but the eight deeper than 0.1 eV were 0.3 off and the worst 1.2."}}, "run_times": {"this_property": ["Our DFT code, r²SCAN single point (12 atoms, 48 k-points): 14 s on 4 vCPUs (Intel Xeon).", "Our DFT code, HSE06 single point with band energies (12 atoms, 81 k-points, bands at 1 k-point): 94 s on 16 vCPUs (AMD EPYC).", "Our DFT code, r²SCAN single point with band energies (12 atoms, 96 k-points, bands at 4 k-points): 33 s on 4 vCPUs (Intel Xeon).", "Our DFT code, r²SCAN DFPT Γ-point phonons, permittivity and Born charges with their ground state (12 atoms, 96 k-points, further k-points of its own for the field's response): 53 s on 16 vCPUs (AMD EPYC).", "pydefect, finite-size charge corrections, 15 runs: 2 to 4 s each on 4 vCPUs, summing to 38 s.", "Its runs, timed or not, include those on the perfect crystal, and the semilocal search for the defect's structures."]}}